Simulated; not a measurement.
{"formula": "Na2TlAsBr6", "space_group": "R3", "property": "refractive index and optical absorption", "method": {"name": "r²SCAN+rVV10 by independent particles, moved to HSE06's gap, without excitons, local fields, phonons or spin–orbit coupling", "program": "dft", "known_error": "In our tests on 54 crystals with direct gaps over 1.2 eV, it missed the refractive index measured below the gap by 3% on average, while Abbe numbers were about a quarter too high, and absorption near the edge was often only half the measured."}, "notes": ["If p, d or f levels of Tl form a band edge, spin–orbit coupling mixes them, which can shrink the spread between polarisations.", "The onsets share the error of HSE06's gap. In our tests on ten halides of Tl or Pb, HSE06 without spin–orbit coupling missed the measured gap by 0.3 eV on average, either way.", "In our tests on five halides of Tl or Pb, HSE06's gap with the coupling was 0.4 to 1.0 eV narrower than the measured one.", "The remaining notes are on the crystal's structure and ground state.", "Without spin–orbit coupling, the gap in r²SCAN+rVV10 of a halide of Tl or Pb is typically about 10% too narrow.", "With spin–orbit coupling a gap in r²SCAN+rVV10 is usually too narrow, so it needn't be nearer the real one than the gap without."], "caution": "Some of these results are doubtful; see the notes after them.", "structure": {"cell": {"a": 7.303, "c": 20.07}, "sites": [["Na", "3a", 0, 0, 0], ["Na", "3a", 0, 0, 0.4783], ["Tl", "3a", 0, 0, 0.186], ["As", "3a", 0, 0, 0.6684], ["Br", "9b", 0.0042, 0.3084, 0.7436], ["Br", "9b", 0.0418, 0.737, 0.5881]], "relaxed_in": "r²SCAN+rVV10", "starting_structure": "a calculated one from the Alexandria database"}, "values": {"refractive_index_at_long_wavelengths": 2.16, "electronic_permittivity": 4.66, "refractive_index_at_589_nm": 2.32, "refractive_index_at_589_nm_by_polarisation": {"across c": 2.31, "along c": 2.33}, "birefringence_at_long_wavelengths": 0.014, "birefringence_at_589_nm": 0.017, "abbe_number": 8.5, "onset_of_direct_absorption_at_1_per_μm_eV": 2.96, "onset_above_band_gap_eV": 0.05, "onset_of_direct_absorption_at_10_per_μm_eV": 3.35, "direct_absorption_at_589_nm_per_μm": 0, "efficiency_of_an_ideal_solar_cell_0.5_μm_thick_by_direct_absorption_percent": 4.9}, "ground_state": {"method": "r²SCAN+rVV10", "program": "dft", "energy_above_hull_meV_per_atom": 57, "magnetic_order": "none"}, "notes_on_the_results": {"notes": ["Every transition is moved up by 0.46 eV, which makes the least direct gap 2.96 eV, as in HSE06. The band gap in HSE06 is 2.91 eV, and without phonons nothing is absorbed between the two.", "The transition across r²SCAN+rVV10's least direct gap, at Γ, is allowed: its Kane energy 2|p|²/m is 2.54 eV, as a mean over polarisations (3.8 across c and 0.00 along c). That is summed over the 2 transitions within about 0.03 eV of the lowest. Another strong transition lies only 0.12 eV higher, and isn't counted.", "Some polarisation reaches 1 per μm at 2.96 eV, and at 3.05 eV all of them do, a spread of 0.10 eV. By axis, it is first reached at 2.96 eV across c and 3.05 eV along c.", "Up to 10 eV, the mean ε₂, smoothed by 0.1 eV, has peaks of 6.4 at 4.0 eV, 7.4 at 5.1 eV and 3.6 at 6.4 eV.", "Sunlight (AM1.5G) offers 2.4 mA/cm² above the band gap of 2.91 eV, of which a film 500 nm thick on a mirror, with no reflection at its front, absorbs 2.0. With only the radiative loss of a perfect absorber with that gap, a film's efficiency would be 4.9%.", "Spin–orbit coupling, which is left out, narrows the least direct gap by 0.28 eV, and may move the onsets by as much. The Abbe number would be lower, with the edge so near to blue light."]}, "run_times": {"this_property": ["HSE06 single point with band energies (10 atoms, 50 k-points, bands at 3 k-points): 33 s on 16 vCPUs (Intel Xeon).", "r²SCAN+rVV10 single point with independent-particle optics (10 atoms, 4×4×4 k-mesh, 99 bands, k·p interpolation between the k-points): 47 s on 4 vCPUs (Intel Xeon).", "r²SCAN+rVV10 single point with independent-particle optics (10 atoms, 4×4×4 k-mesh, 1 k-point for the optics, 20 empty bands): 54 s on 4 vCPUs (Intel Xeon).", "Together these used 16 vCPU-minutes."]}}